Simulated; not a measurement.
{"formula": "Cs3CuCl4", "space_group": "Pmn2_1", "property": "orbital make-up of the electronic states", "method": {"name": "r²SCAN+rVV10, with Löwdin's projections of the states", "program": "our DFT code", "known_error": "In our tests on 61 crystals, our DFT code and VASP agreed within 0.05 eV on a centre and 1 point on a share nine times in ten, but another choice of orbitals often changes a share by 10 to 60% of itself, and typically moves a centre by 0.1 eV, or by 0.3 for an early metal's d and 0.7 for a metal's p."}, "notes": ["Our DFT code projects the states on free atoms' orbitals, made orthogonal by Löwdin's method, and our own script averages over energy, so counts and shares are approximate.", "A shell's centre is the mean energy of the middle 80% of its filled states, over all its element's atoms, and its marks are the means around their 10% and 90% points. Its count includes its share of the bonds, so a formally empty shell has one too.", "Energies are from the valence-band top, and states are counted down to −12 eV, or −17 for Cs 5p and Cl 3p. A shell may have gaps between its marks, so its centre is a mean and needn't be a level. Weight in a distant band can pull a mark far out, and the centre too.", "The shares of the highest filled and the lowest empty state are means over any states that are degenerate with them. Those within 0.3 eV can differ, since a flatter band nearby can outweigh that state.", "The empty d shell of Cs isn't projected on, so the other atoms' shares take in part of that weight.", "These states are calculated without spin–orbit coupling, which would split Cs 5p.", "The remaining notes are on the crystal's structure and ground state.", "r²SCAN binds monovalent Cu in halides too weakly against divalent Cu and the metal, by 0.3 to 0.5 eV for each Cu atom in our tests against measurement. So it makes the real CuCl, CuBr and CuI unstable, and halides with less Cu too stable.", "r²SCAN+rVV10 puts Cu's and Ag's filled d levels too high, so such a compound's gap is typically 1 to 2 eV too narrow, and can close."], "caution": "Some of these results are doubtful; see the notes after them.", "structure": {"cell": {"a": 12.936, "b": 10.218, "c": 4.892}, "sites": [["Cs", "2a", 0, 0.1191, 0], ["Cs", "4b", 0.168, 0.6572, 0.4394], ["Cu", "2a", 0, 0.3826, 0.5931], ["Cl", "2a", 0, 0.5309, 0.929], ["Cl", "2a", 0, 0.8985, 0.4967], ["Cl", "4b", 0.1505, 0.3016, 0.4493]], "relaxed_in": "r²SCAN+rVV10", "starting_structure": "a calculated one from the Alexandria database"}, "values": {"filled_shells": {"Cs 5p": {"electrons_per_atom": 6.0, "centre_eV": -8.15, "lower_mark_eV": -8.4, "upper_mark_eV": -7.9}, "Cu 3d": {"electrons_per_atom": 9.8, "centre_eV": -0.68, "lower_mark_eV": -2.9, "upper_mark_eV": 0.0}, "Cl 3p": {"electrons_per_atom": 5.8, "centre_eV": -2.92, "lower_mark_eV": -4.2, "upper_mark_eV": -1.6}}, "shares_within_0.3_eV_of_the_valence_band_top_percent": {"Cu 3d": 77, "Cl 3p": 21, "the rest": 3}, "shares_within_0.3_eV_of_the_conduction_band_bottom_percent": {"Cl 3p": 3, "Cu 3d": 1, "the rest": 96}, "shares_of_the_highest_filled_state_percent": {"Cu 3d": 76, "Cl 3p": 21, "the rest": 3}, "shares_of_the_lowest_empty_state_percent": {"Cl 3p": 1, "Cu 3d": 1, "the rest": 97}}, "ground_state": {"method": "r²SCAN+rVV10", "program": "our DFT code", "energy_above_hull_meV_per_atom": 104, "magnetic_order": "none"}, "notes_on_the_results": {"notes": ["The highest energy at which Cs 5p holds most of the states is −7.84 eV, and the next band begins 3.05 eV above that.", "The rest of the states lies in shells that aren't named, such as most elements' outer s, or in no orbital, as between the atoms. At the conduction-band bottom it is so large that the named shells are a poor description. Most metals' empty p shells aren't projected on, so their neighbours' counts and shares take in part of that weight."]}, "run_times": {"this_property": ["Our DFT code, r²SCAN+rVV10 single point with density of states (16 atoms, 45 k-points, 360-point k-mesh for the density of states): 58 s on 16 vCPUs (AMD EPYC)."]}}